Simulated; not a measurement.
{"material": "amorphous W₇₁Mg₂₉", "nominal_atomic_percent": {"Mg": 29.0, "W": 71.0}, "how_its_cells_were_made": "The learned potential PET-MAD-S 1.6 cooled 6 melts of about 100 atoms (starting temperature 3000 to 3300 K) at 33 to 98 K/ps, with its pressure corrected to DFT's, to 45% of their starting temperature, and then to 300 K in a few ps. VASP, in r²SCAN at one k-point, without spin, then relaxed each glass's atoms and volume at 0 K. So fast a quench leaves more disorder than a real glass has, and the composition may really crystallise or unmix.", "caution": "Some of these results are doubtful; see the notes after them.", "cell": "Number 2 of 6. One cell's values scatter about the glass's.", "atoms_in_the_cell": {"Mg": 29, "W": 71}, "structure": {"method": "A learned potential's quench, relaxed in r²SCAN by VASP.", "cubic_cell_side_angstrom": 12.119, "positions_angstrom": {"Mg": [[6.02, 5.6, 1.13], [6.85, 6.36, 3.93], [9.47, 10.59, 0.92], [3.93, 6.79, 5.26], [3.13, 9.97, 5.45], [7.7, 3.64, 2.52], [1.61, 5.67, 6.51], [2.46, 8.5, 0.57], [2.13, 10.1, 2.93], [1.81, 5.87, 3.31], [1.08, 8.31, 5.18], [3.45, 3.49, 0.62], [3.71, 5.95, 8.56], [11.12, 7.09, 3.75], [3.85, 6.19, 11.52], [7.86, 5.31, 11.1], [1.7, 3.11, 7.7], [4.5, 3.37, 9.83], [5.54, 1.58, 2.11], [8.62, 8.67, 3.26], [11.51, 9.58, 2.73], [9.17, 6.42, 1.29], [4.66, 4.41, 3.52], [6.29, 7.57, 10.05], [7.32, 8.7, 0.65], [4.97, 8.72, 2.6], [6.29, 6.31, 6.88], [11.23, 0.84, 0.43], [6.76, 4.21, 8.51]], "W": [[4.37, 8.64, 7.54], [7.13, 11.08, 2.65], [5.07, 9.81, 11.69], [9.42, 2.45, 4.87], [6.93, 9.03, 7.74], [2.4, 3.42, 4.9], [2.93, 11.11, 10.96], [0.47, 3.24, 0.22], [1.41, 6.87, 10.37], [10.0, 0.23, 8.81], [11.23, 7.74, 9.27], [9.06, 0.8, 11.14], [4.41, 3.83, 6.56], [10.07, 12.1, 6.24], [0.16, 1.68, 5.13], [3.69, 0.85, 8.75], [6.91, 3.63, 5.47], [4.82, 1.92, 4.9], [8.93, 6.44, 8.68], [8.29, 2.16, 7.26], [11.15, 7.12, 6.69], [11.57, 8.09, 0.09], [10.87, 5.46, 11.08], [11.56, 2.56, 9.9], [2.06, 0.94, 0.92], [10.57, 10.2, 10.5], [9.7, 3.27, 0.16], [5.36, 10.87, 9.29], [6.71, 11.8, 0.12], [2.07, 1.91, 10.54], [8.61, 7.62, 5.92], [1.54, 4.39, 10.21], [0.27, 0.12, 2.77], [11.26, 4.85, 2.09], [4.59, 0.99, 11.43], [4.93, 11.48, 3.92], [11.51, 5.07, 8.43], [0.5, 11.18, 5.15], [7.63, 11.7, 7.6], [1.16, 3.1, 2.75], [9.91, 12.02, 3.69], [0.56, 10.67, 0.45], [5.2, 11.23, 6.57], [2.55, 10.68, 8.13], [2.64, 0.92, 3.51], [1.65, 8.06, 8.0], [6.9, 2.64, 11.9], [0.9, 5.79, 0.55], [9.47, 5.05, 4.18], [1.01, 9.43, 10.29], [0.39, 12.02, 10.16], [6.0, 8.84, 5.34], [8.45, 1.15, 1.56], [7.29, 0.77, 4.88], [10.66, 2.43, 2.68], [7.99, 10.43, 5.33], [7.02, 1.29, 9.66], [7.93, 10.49, 10.16], [0.57, 0.61, 7.66], [2.85, 0.8, 6.2], [9.45, 9.5, 7.94], [9.11, 4.84, 6.7], [10.87, 2.62, 7.33], [9.19, 7.95, 10.8], [11.69, 4.27, 5.16], [11.93, 10.12, 7.73], [9.19, 3.38, 9.56], [3.59, 8.58, 9.92], [4.04, 11.35, 1.4], [5.71, 1.66, 7.34], [10.58, 9.39, 5.4]]}}, "density": {"method": "The volume that VASP's r²SCAN gave after the learned potential's quench.", "known_error": "Against 31 measured amorphous metals it was 3% high on average, and its root-mean-square error in a change was 9%.", "g_per_cm3": 12.8}, "resistivity": {"method": "Calculated by the Kubo–Greenwood formula, in r²SCAN without spin, by our plane-wave PAW DFT code, at 500 eV on a shifted 3×3×3 mesh. The formula's delta function is broadened to a half-width of 0.1 eV at 1/e of its height. The conductivity is averaged over the axes. The structure is VASP's relaxed one, with no thermal motion, so the temperature enters only by the Fermi function. Spin–orbit coupling, localisation beyond the cell, and a real sample's impurities, voids and surfaces are left out.", "known_error": "It narrowly missed our bar on 93 measured amorphous metals with under 40% of Mn, Fe and Co. It was about 10% low on average, and the root-mean-square error of the logarithm was 26% (32% among films), against 53% for one constant. By a split made afterwards, the 71 that are based on transition metals give 21% against 28%, with 83% of clearly different pairs in the right order, where our bar is 85%. All ten that measure over 300 µΩ cm came out at 0.4 to 0.7 of that. Only one of the 93 held nitrogen, and none was a boride or phosphide of an early transition metal.", "cautions": ["Some of these results are doubtful; see the notes after them."], "at_300_k_microohm_cm": 181.0, "at_other_broadenings_microohm_cm": {"0.05 eV": 187.0, "0.2 eV": 167.0, "0.4 eV": 155.0}, "notes_on_the_results": {"cautions": ["In this cell, the program found no broadening at which the conductivity is level at 300 K.", "Among the checked alloys that were calculated at 100 to 200 µΩ cm, one constant did as well as this method (22%), so a small difference from another such alloy may not be real."]}}, "density_of_states": {"method": "Our sums over the same levels, in r²SCAN without spin, by our plane-wave PAW DFT code, each broadened by exp(−x²/s²) with s = 0.15 eV, and counting both spins.", "known_error": "It wasn't checked against measurements. A measured Sommerfeld coefficient is larger than the bare one, by the electrons' coupling to vibrations and spins.", "at_the_fermi_level_per_ev_and_atom": 0.58}, "notes_on_the_results": {"caution": ["Some or all of this alloy's cells have partly unmixed, into domains about as wide as a cell. So the values can depend on the cell's size, and needn't be a uniform glass's."]}, "run_times": ["r²SCAN ground state and Kubo–Greenwood sums in our DFT code (100 atoms): 332 s on 16 vCPUs (AMD EPYC)."]}